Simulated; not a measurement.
{"formula": "Sr2CdBr6", "space_group": "P-3", "property": "orbital make-up of the electronic states", "method": {"name": "r²SCAN+rVV10, with Löwdin's projections of the states", "program": "our DFT code", "known_error": "In our tests on 61 crystals, our DFT code and VASP agreed within 0.05 eV on a centre and 1 point on a share nine times in ten, but another choice of orbitals often changes a share by 10 to 60% of itself, and typically moves a centre by 0.1 eV, or by 0.3 for an early metal's d and 0.7 for a metal's p."}, "notes": ["Our DFT code projects the states on free atoms' orbitals, made orthogonal by Löwdin's method, and our own script averages over energy, so counts and shares are approximate.", "A shell's centre is the mean energy of the middle 80% of its filled states, over all its element's atoms, and its marks are the means around their 10% and 90% points. Its count includes its share of the bonds, so a formally empty shell has one too.", "In our tests against measurement (in arXiv:1505.05245 and arXiv:2007.11150), r²SCAN put the d states of Zn and Cd 1.6 to 3.2 eV too high.", "Energies are from the valence-band top, and states are counted down to −17 eV. A shell may have gaps between its marks, so its centre is a mean and needn't be a level. Weight in a distant band can pull a mark far out, and the centre too.", "The shares of the highest filled and the lowest empty state are means over any states that are degenerate with them. Those within 0.3 eV can differ, since a flatter band nearby can outweigh that state.", "The empty d shell of Sr is projected on for the shares, and not for the counts.", "The d shell of Sr is wide enough to take in part of the neighbours' states, so its weight in the filled states can be too high.", "These states are calculated without spin–orbit coupling, which would split Br 4p.", "The remaining notes are on the crystal's structure and ground state.", "The gap of a halide in r²SCAN+rVV10 is typically 25 to 35% too narrow, by our tests."], "caution": "Some of these results are doubtful; see the notes after them.", "structure": {"cell": {"a": 7.63, "c": 5.111}, "sites": [["Sr", "2d", "1/3", "2/3", 0.24], ["Cd", "1a", 0, 0, 0], ["Br", "6g", 0.0877, 0.3656, 0.7513]], "relaxed_in": "r²SCAN+rVV10", "starting_structure": "a calculated one, made by putting other elements into a structure from the Materials Project or the Crystallography Open Database and relaxing it with the learned potential PET-OMat"}, "values": {"filled_shells": {"Cd 4d": {"electrons_per_atom": 10.0, "centre_eV": -7.24, "lower_mark_eV": -7.3, "upper_mark_eV": -7.2}, "Br 4p": {"electrons_per_atom": 5.7, "centre_eV": -1.38, "lower_mark_eV": -2.9, "upper_mark_eV": -0.2}}, "shares_within_0.3_eV_of_the_valence_band_top_percent": {"Br 4p": 96, "Sr 4d": 3, "Cd 4d": 1, "the rest": 1}, "shares_within_0.3_eV_of_the_conduction_band_bottom_percent": {"Br 4p": 19, "Sr 4d": 2, "the rest": 78}, "shares_of_the_highest_filled_state_percent": {"Br 4p": 99, "the rest": 1}, "shares_of_the_lowest_empty_state_percent": {"Br 4p": 15, "Sr 4d": 1, "the rest": 84}}, "ground_state": {"method": "r²SCAN+rVV10", "program": "our DFT code", "energy_above_hull_meV_per_atom": 38, "magnetic_order": "none"}, "notes_on_the_results": {"notes": ["The rest of the states lies in shells that aren't named, such as most elements' outer s, or in no orbital, as between the atoms. At the conduction-band bottom it is so large that the named shells are a poor description. Most metals' empty p shells aren't projected on, so their neighbours' counts and shares take in part of that weight.", "The remaining notes are on the crystal's structure and ground state.", "The crystal's relaxation moved far from the starting structure.", "The crystal's strongest bonds, judged by their lengths, formed layers before its relaxation, and now form a three-dimensional network."]}, "run_times": {"this_property": ["Our DFT code, r²SCAN+rVV10 single point with density of states, 2 runs (9 atoms, 80 k-points, 891-point k-mesh for the density of states): 13 to 28 s each on 16 vCPUs (Intel Xeon).", "Of these, the runs added for the analysis of the shells (methods run: r²SCAN+rVV10) used 3.5 vCPU-minutes.", "Of these, the runs added for the analysis of the band edges (methods run: r²SCAN+rVV10) used 7.5 vCPU-minutes.", "A calculation may also rest on runs that weren't added for it."]}}